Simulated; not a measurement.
{"formula": "AgInTeSe", "space_group": "Cc", "property": "point defect", "of": {"defect": "Ag on In's site"}, "method": {"name": "HSE06 supercell at one k-point, with the atoms held where r²SCAN+rVV10 left them after a search in PBEsol, and corrected for its size", "program": "VASP 6.6.1, with our DFT code for the band gap and the permittivities, and pydefect 0.10.1 for the correction"}, "notes": ["Each charge's spin was chosen at a k-point that splits degenerate levels, and in PBEsol unless another came close there, so a higher one may be the true one. Only the nearest neighbours are listed, so longer bonds may be left out.", "The remaining notes are on the crystal's structure and ground state.", "r²SCAN+rVV10 puts Cu's and Ag's filled d levels too high, so such a compound's gap is typically 0.6 to 1.1 eV too narrow, and can close.", "With spin–orbit coupling a gap in r²SCAN+rVV10 is usually too narrow, so it needn't be nearer the real one than the gap without."], "caution": "Some of these results are doubtful; see the notes after them.", "structure": {"cell": {"a": 8.888, "b": 8.899, "c": 7.527, "beta": 125.23}, "sites": [["Ag", "4a", 0, 0.1396, 0], ["In", "4a", 0.0198, 0.383, 0.4984], ["Te", "4a", 0.135, 0.1214, 0.7482], ["Se", "4a", 0.1362, 0.3796, 0.2495]], "relaxed_in": "r²SCAN+rVV10", "starting_structure": "a calculated one from the Open Quantum Materials Database"}, "values": {"host_band_gap_eV": 0.92, "stable_charges": [0, -1, -2], "transition_levels": [{"charges": "0/-1", "above_valence_band_eV": null, "below_conduction_band_eV": null}, {"charges": "-1/-2", "above_valence_band_eV": 0.71, "below_conduction_band_eV": 0.21}]}, "ground_state": {"method": "r²SCAN+rVV10", "program": "our DFT code", "energy_above_hull_meV_per_atom": 7, "magnetic_order": "none"}, "notes_on_the_results": {"notes": ["Charges from +2 to −4 were calculated, in a supercell of 48 atoms whose images lie 11.7 Å apart. There, at one mean-value k-point, away from Γ, VASP relaxed 21 defect structures with PBEsol, and then, with r²SCAN+rVV10, the best at each charge that the defect held. A relaxation stops, often at its first step in the second functional, once it is predicted to gain under 4 meV more in the first or 8 meV in the second, and that gain is counted. One that runs out of steps may have up to 50 meV left. The size correction (after Kumagai and Oba) uses a static permittivity of 10.3 to 11.2 by axis, from our DFT code's perturbation theory with r²SCAN. That functional gives this crystal a direct gap of only 0.48 eV, so the permittivity is a rough one, from a coarse k-mesh that avoids the points of high symmetry.", "VASP then ran HSE06 on five of the defect's structures and on the perfect cell, with the atoms held. Those are the states that were stable in r²SCAN or might become so, with any other spin that lay lowest in PBEsol but that neither of the two could hold, and the hybrid hasn't tested any other charge. The valence-band top is the perfect cell's highest level, moved by r²SCAN's step from its k-point to the true top, and the gap of 0.9 eV is HSE06's by our DFT code. These values leave out spin–orbit coupling, which narrows the ground state's gap by 0.10 eV.", "A carrier is widely spread in the hybrid. In so small a cell its exchange with itself and the size correction then make its level too deep, so that isn't settled. In our tests such acceptors came out 0.15 to 0.35 eV deeper than measured.", "As the Fermi level rises through the gap, the defect's charge goes from 0 to −1, then −2. (0/−1) isn't settled, and came out 0.22 eV above the valence-band top and 0.70 eV below the conduction-band bottom. (−1/−2) lies 0.71 eV above the valence-band top and 0.21 eV below the conduction-band bottom. No positive state was found to be stable in the gap (though the crossing (+1/0) lies only 0.12 eV inside the valence band).", "Counting from the valence-band top, the study from r²SCAN+rVV10's energies, in the same gap, has (0/−1) at 0.11 eV; (−1/−2) at 0.85 eV. Not all of that study's levels are settled.", "At a charge of −2, it has 2 Se at 2.61 Å and 2 Te at 2.75 Å, where In had 2 Se at 2.61 Å and 2 Te at 2.79 Å. At a charge of −1, with one unpaired electron and 44% of the atoms' spin on one Te, one Se and one Ag, it has 2 Se at 2.60 Å and 2 Te at 2.76 Å, where In had 2 Se at 2.61 Å and 2 Te at 2.79 Å. At a charge of 0, with two unpaired electrons and 49% of the atoms' spin on two Te, two Se and one Ag, it has 2 Se at 2.59 Å and 2 Te at 2.75 Å, where In had 2 Se at 2.61 Å and 2 Te at 2.79 Å.", "At a charge of 0 a carrier has a wide orbital, which in so small a cell gains up to 0.09 eV too much by exchange with itself, so it may be bound that much less.", "Where Ag has a partly filled d or f shell, its levels are less sure, since its structures and spins come from semilocal functionals, and a hybrid too can misplace such a shell. That near the conduction-band bottom, and at so high a charge, (−1/−2) may not lie in the gap at all, given the error of the correction for the cell's size."], "on_the_method": {"known_error": "This sort of defect wasn't checked systematically, but donors' levels deeper than 0.1 eV were 0.3 eV from measured ones on average, and anion vacancies' 0.5 eV."}}, "run_times": {"this_property": ["Our DFT code, r²SCAN single point, 2 runs (8 atoms): 12 s (36 k-points) and 30 s (180 k-points) on 4 vCPUs (AMD EPYC).", "Our DFT code, r²SCAN single point with band energies (8 atoms, 100 k-points, bands at 146 k-points): 18 s on 16 vCPUs (AMD EPYC).", "Our DFT code, r²SCAN single point with band energies (8 atoms, 100 k-points, bands at 5 k-points): 19 s on 4 vCPUs (AMD EPYC).", "Our DFT code, HSE06 single point with band energies (8 atoms, 75 k-points, bands at 1 k-point): 2.7 min on 16 vCPUs (AMD EPYC).", "Our DFT code, HSE06 single point (8 atoms, 75 k-points): 2.3 min on 16 vCPUs (AMD EPYC).", "Our DFT code, r²SCAN single point with band energies (8 atoms, 75 k-points, bands at 4 k-points): 14 s on 4 vCPUs (AMD EPYC).", "Our DFT code, r²SCAN DFPT permittivity and Born charges with their ground state (8 atoms, 32 k-points): 2.3 min on 16 vCPUs (AMD EPYC).", "Our DFT code, r²SCAN DFPT Γ-point phonons with their ground state (8 atoms, 32 k-points): 12 min on 16 vCPUs (AMD EPYC).", "pydefect, finite-size charge corrections, 28 runs: 2 to 3 s each on 4 vCPUs (AMD EPYC), summing to 61 s.", "Its runs, timed or not, include those on the perfect crystal, and the semilocal search for the defect's structures."]}}